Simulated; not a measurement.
{"formula": "Hf3TaGa2", "space_group": "Fmm2", "property": "Bader charges", "method": {"name": "r²SCAN, with Bader's analysis of the density", "program": "our DFT code", "known_error": "In our tests on over 100 crystals, our DFT code's and VASP's mean charges of an element differed by 0.01 e in the median, and by about 0.3 e at most, in perchlorates, where our DFT code's match a calculation with all the electrons."}, "notes": ["Sites are numbered by element in the order of the structure's list, and are given only where an element's atoms differ by 0.05 e or more.", "A Bader charge is not an oxidation state: in a salt it's usually smaller, and in an alloy it also counts how the atoms share the space.", "Our own script averages the atoms' charges, and gives any maximum of the density on a bond between two like atoms of a non-metal or metalloid to those atoms.", "Electrons between the atoms, as in an electride, count as an atom's unless the density has a maximum there.", "The values leave out spin–orbit coupling."], "values": {"mean_charges_e": {"Hf": 1.04, "Ta": -0.25, "Ga": -1.43}, "charges_of_unlike_sites_e": {"Hf1": 1.11, "Hf2": 1.0}, "mean_basin_volumes_Å3": {"Hf": 16.8, "Ta": 22.8, "Ga": 19.6}}, "structure": {"cell": {"a": 5.202, "b": 9.236, "c": 9.361}, "sites": [["Hf", "4a", 0, 0, 0], ["Hf", "8c", 0, 0.1554, 0.3471], ["Ta", "4a", 0, 0, 0.6959], ["Ga", "8b", 0.25, 0.25, 0.0999]], "relaxed_in": "r²SCAN", "starting_structure": "a calculated one from the Open Quantum Materials Database"}, "ground_state": {"method": "r²SCAN", "program": "our DFT code", "energy_above_hull_meV_per_atom": 19, "magnetic_order": "none"}, "run_times": {"this_property": ["Our DFT code, r²SCAN single point with Bader charges (6 atoms, 768 k-points): 62 s on 4 vCPUs (AMD EPYC)."]}}